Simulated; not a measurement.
{"material": "amorphous SiO₂/largely crystalline HfO₂ with an oxide layer of 50% Sr and 50% V", "family": "dipole layers between amorphous silica and largely crystalline hafnia", "design": {"dopant": "V", "codopant": "Sr", "share": 50}, "added_cations_1e14_per_cm2": {"Sr": 3.63, "V": 3.63}, "method": "Learned potentials made this structure. NEP89 quenched the two films, and PET-MAD relaxed them, and then, with every mass set to 25 u, melted the middle of the stack at 5000 K, held it at 3200 K for 4.5 ps, cooled it to 1400 K in 9 ps and then to 100 K, and relaxed it. r²SCAN at 500 eV (PAW, Γ point, dipole correction) then relaxed it for up to 12 steps, towards 0.12 eV/Å. Atoms tagged 0 stayed where the potentials put them, and those tagged 2 moved as one body. The undoped stacks' and crystalline oxides' values were calculated beforehand in the DFT code, with the same PAW files. A threshold shift is the vacuum step of a blank, which is the same stack with a layer of HfO₂, less this stack's.", "check_against_measurements": "This method missed its check: for six elements, differences between mean shifts were 0.32 V off, where 0.25 was allowed and predicting no change gives 0.44. That supports a large change's direction, and not its size. The other quantities are unchecked. Measured with Sr alone, in other stacks: the most negative of five caps of unknown dose (Kirsch et al., Applied Physics Letters, 2008), whose shifts were 0.25 to 0.6 V in size (Sivasubramani et al., VLSI Symposium 2007). No measured shift was compared for V.", "limits": "There is no silicon channel, gate metal or fixed charge, and the layer was put at the interface by hand. The potentials have no explicit long-range electrostatics. PET-MAD's energies favour large dipoles more than r²SCAN's do, so it probably exaggerates differences between layers. The slab's free faces can set its gap. The melt's height is fixed by an assumed volume for each oxide, which the added thickness mostly repeats.", "note": "This is one small glass. Its step scatters from glass to glass by 0.6 to 1.2 V, depending on the layer, so only the mean of many is a prediction. A state's shares are as the DFT code divides it among the atoms, and another division would give other shares.", "zero_of_the_shifts": "The blank only adds HfO₂ to HfO₂, which should shift nothing, yet its vacuum step lies 0.26 ± 0.05 V from that of the stack with no layer, for an unknown cause. So the zero of these shifts is unsure by about that much, and those from the blank were mostly more negative than the measured ones.", "threshold_shift_of_all_cells_V": {"mean": -0.648, "standard_error": 0.08, "cells": 126, "mean_from_the_stack_with_no_layer": -0.387}, "r2SCAN": {"vacuum_step_hafnia_less_silica_eV": -0.043, "slab_gap_eV": 2.164, "highest_filled_state_shares": {"O": 0.95, "Si": 0.0, "Hf": 0.05, "V": 0.0, "Sr": 0.0}, "lowest_empty_state_shares": {"O": 0.26, "Si": 0.01, "Hf": 0.01, "V": 0.72, "Sr": 0.01}, "threshold_shift_V": -0.964, "largest_force_left_eV_per_angstrom": 0.115, "dopants": {"Sr": {"effective_coordination_number": 4.13, "oxygen_bond_angstrom": 2.466, "share_of_its_oxygens_on_Si": 0.57, "share_of_its_oxygens_on_Hf": 0.14}, "V": {"effective_coordination_number": 3.77, "oxygen_bond_angstrom": 1.707, "share_of_its_oxygens_on_Si": 0.31, "share_of_its_oxygens_on_Hf": 0.38}}, "Si_O_Si_bridges": 40, "oxygens_on_one_Si": 16, "O_O_bonds": 0}, "structure_from_the_learned_potentials": {"cell_angstrom": [10.5, 10.5, 30.0], "elements": "O Si O Si O O O O O O Si O Si O O O O Si O Si O O O Si O O Si O O O O Si Si Si O O Si O Si O O O O O O O Si Si Si O Si O Si Si O Si O O O O Si O Si Si O O O O O O Si O O Hf O O Hf Hf Hf Hf O Hf O O Hf O Hf Hf Hf Hf O Hf O O O Hf O O Hf Hf O O O O O O O O O O O Hf Hf O O O O O Hf O Hf Hf O Hf Hf O O O Hf O O O O O O O Hf O O O O O O O O V V O Sr O O V O O Sr O Sr O O O O O O Sr V O", "tags": "0111001110100100101001000110011000001110001100011101000001111011111110112112122221121222211112211221122221221212112122212112111222211211111212111111111111111111111111", "positions_angstrom": [[3.092, 1.121, 7.842], [5.887, 9.481, 15.722], [5.289, 6.283, 10.011], [5.502, 7.828, 10.529], [2.183, 6.984, 6.051], [3.866, 6.94, 8.092], [1.816, 2.439, 9.616], [10.16, 7.874, 10.489], [4.147, 2.992, 10.693], [9.058, 6.115, 8.76], [3.136, 9.761, 10.832], [5.565, 9.463, 7.684], [1.804, 0.98, 8.808], [0.289, 5.284, 10.462], [3.583, 2.873, 6.028], [0.832, 9.074, 6.689], [8.885, 1.76, 10.618], [8.568, 6.41, 7.25], [1.926, 10.196, 9.79], [7.041, 9.083, 8.245], [3.903, 4.361, 8.325], [10.471, 1.038, 12.565], [1.005, 6.893, 8.362], [4.42, 4.039, 6.811], [9.868, 6.897, 6.36], [6.112, 7.943, 12.019], [5.105, 1.697, 10.676], [9.535, 0.22, 5.681], [8.294, 2.97, 8.311], [1.853, 3.644, 11.905], [3.979, 8.413, 10.441], [8.001, 0.454, 6.214], [0.483, 0.132, 6.416], [3.167, 1.306, 6.237], [6.786, 10.088, 5.476], [8.024, 4.979, 6.627], [9.519, 6.878, 17.358], [6.094, 3.799, 13.732], [6.73, 2.86, 12.575], [7.524, 7.674, 7.492], [7.779, 2.079, 6.035], [0.487, 0.898, 7.863], [6.747, 8.727, 9.804], [6.868, 6.44, 14.156], [7.997, 10.326, 7.743], [5.934, 3.531, 7.018], [3.774, 6.914, 6.447], [7.707, 2.598, 9.831], [2.651, 3.563, 10.47], [5.044, 8.509, 14.697], [7.532, 3.424, 6.959], [4.903, 5.081, 15.923], [3.947, 5.738, 9.198], [5.308, 9.598, 6.087], [4.627, 8.132, 5.735], [0.841, 7.464, 6.839], [4.285, 0.281, 5.669], [6.328, 1.737, 9.594], [4.252, 0.39, 10.495], [4.973, 0.276, 15.827], [9.432, 2.146, 12.166], [4.343, 5.45, 5.983], [10.396, 6.61, 9.574], [5.121, 3.705, 15.084], [7.169, 3.576, 11.114], [0.626, 5.8, 13.119], [8.452, 3.304, 15.945], [2.835, 5.197, 10.24], [9.857, 3.706, 12.31], [1.712, 0.873, 5.604], [0.589, 4.74, 11.954], [8.089, 2.163, 13.125], [3.747, 3.128, 22.517], [4.723, 5.113, 17.928], [8.58, 2.92, 18.922], [8.947, 8.374, 24.472], [6.644, 8.422, 19.017], [10.244, 3.123, 24.1], [2.333, 8.376, 22.999], [4.996, 3.124, 24.101], [6.468, 10.124, 22.71], [3.98, 1.638, 16.851], [10.034, 1.088, 20.373], [8.996, 6.623, 22.514], [8.162, 0.805, 19.308], [8.947, 1.376, 24.472], [10.244, 6.623, 24.1], [10.245, 10.123, 24.101], [7.581, 1.374, 22.996], [8.764, 6.595, 20.445], [3.775, 0.443, 18.411], [3.139, 3.166, 20.191], [2.133, 1.117, 16.123], [8.996, 10.122, 22.514], [3.698, 8.377, 24.475], [6.479, 3.426, 20.217], [3.778, 2.839, 14.91], [3.698, 4.88, 24.476], [2.332, 4.877, 23.0], [1.308, 6.483, 19.83], [7.669, 4.899, 20.917], [0.888, 4.874, 24.522], [3.698, 1.377, 24.474], [8.947, 4.875, 24.472], [1.219, 6.626, 22.711], [0.431, 6.987, 18.125], [8.998, 3.124, 22.513], [6.141, 8.373, 24.52], [2.418, 7.992, 20.74], [6.469, 3.123, 22.711], [9.033, 9.558, 19.113], [4.995, 10.123, 24.101], [0.252, 9.756, 20.08], [7.528, 8.105, 20.877], [6.14, 1.373, 24.522], [4.91, 8.612, 20.232], [1.218, 3.124, 22.712], [1.219, 10.126, 22.712], [7.582, 4.874, 22.996], [7.51, 1.768, 20.938], [2.331, 1.375, 23.0], [4.189, 6.751, 20.436], [9.67, 8.811, 13.868], [7.581, 8.374, 22.997], [4.374, 0.137, 20.242], [2.429, 5.036, 20.93], [6.378, 10.415, 19.454], [3.747, 10.125, 22.516], [4.995, 6.623, 24.1], [6.468, 6.623, 22.709], [3.747, 6.627, 22.516], [7.66, 1.16, 17.345], [6.254, 8.76, 17.089], [0.889, 8.374, 24.524], [10.069, 0.228, 15.87], [2.632, 1.244, 20.89], [10.014, 3.161, 20.374], [5.667, 6.629, 18.923], [10.388, 7.852, 20.606], [0.889, 1.373, 24.524], [3.702, 3.329, 18.127], [6.14, 4.873, 24.522], [9.473, 5.706, 16.347], [1.108, 9.969, 18.285], [8.305, 6.959, 18.494], [5.557, 7.237, 13.584], [7.499, 2.835, 17.14], [4.983, 2.066, 20.276], [8.877, 5.129, 14.282], [10.27, 5.202, 20.324], [9.194, 8.29, 16.49], [9.024, 9.424, 15.256], [4.824, 4.65, 20.264], [5.714, 1.659, 12.188], [2.067, 7.663, 13.644], [1.221, 3.099, 19.541], [2.239, 1.438, 13.508], [4.196, 6.354, 13.292], [2.617, 9.733, 12.334], [5.878, 2.72, 16.203], [7.346, 9.813, 14.944], [1.676, 8.994, 15.74], [6.458, 3.99, 18.262], [9.099, 9.526, 11.552], [1.142, 10.278, 16.59], [3.127, 6.211, 18.748]]}, "structure_after_r2SCAN": {"cell_angstrom": [10.5, 10.5, 30.0], "elements": "O Si O Si O O O O O O Si O Si O O O O Si O Si O O O Si O O Si O O O O Si Si Si O O Si O Si O O O O O O O Si Si Si O Si O Si Si O Si O O O O Si O Si Si O O O O O O Si O O Hf O O Hf Hf Hf Hf O Hf O O Hf O Hf Hf Hf Hf O Hf O O O Hf O O Hf Hf O O O O O O O O O O O Hf Hf O O O O O Hf O Hf Hf O Hf Hf O O O Hf O O O O O O O Hf O O O O O O O O V V O Sr O O V O O Sr O Sr O O O O O O Sr V O", "tags": "0111001110100100101001000110011000001110001100011101000001111011111110112112122221121222211112211221122221221212112122212112111222211211111212111111111111111111111111", "positions_angstrom": [[3.092, 1.121, 7.842], [6.082, 9.461, 15.602], [5.311, 6.267, 9.978], [5.526, 7.806, 10.516], [2.183, 6.984, 6.051], [3.866, 6.94, 8.092], [1.821, 2.434, 9.609], [10.173, 7.833, 10.501], [4.184, 2.969, 10.638], [9.058, 6.115, 8.76], [3.151, 9.739, 10.818], [5.565, 9.463, 7.684], [1.804, 0.98, 8.808], [0.314, 5.235, 10.411], [3.583, 2.873, 6.028], [0.832, 9.074, 6.689], [8.919, 1.704, 10.568], [8.568, 6.41, 7.25], [1.944, 10.183, 9.771], [7.041, 9.083, 8.245], [3.903, 4.361, 8.325], [10.514, 0.983, 12.513], [1.005, 6.893, 8.362], [4.42, 4.039, 6.811], [9.868, 6.897, 6.36], [6.17, 7.893, 11.988], [5.131, 1.664, 10.646], [9.535, 0.22, 5.681], [8.294, 2.97, 8.311], [1.898, 3.613, 11.888], [4.001, 8.388, 10.44], [8.001, 0.454, 6.214], [0.483, 0.132, 6.416], [3.167, 1.306, 6.237], [6.786, 10.088, 5.476], [8.024, 4.979, 6.627], [9.71, 6.845, 17.255], [6.183, 3.805, 13.638], [6.79, 2.823, 12.52], [7.524, 7.674, 7.492], [7.779, 2.079, 6.035], [0.487, 0.898, 7.863], [6.751, 8.724, 9.794], [6.967, 6.398, 14.112], [7.997, 10.326, 7.743], [5.934, 3.531, 7.018], [3.774, 6.914, 6.447], [7.734, 2.549, 9.808], [2.688, 3.542, 10.457], [5.182, 8.482, 14.619], [7.532, 3.424, 6.959], [5.013, 5.055, 15.817], [3.947, 5.738, 9.198], [5.308, 9.598, 6.087], [4.627, 8.132, 5.735], [0.841, 7.464, 6.839], [4.285, 0.281, 5.669], [6.354, 1.69, 9.56], [4.266, 0.366, 10.478], [5.183, 0.266, 15.683], [9.479, 2.091, 12.112], [4.343, 5.45, 5.983], [10.404, 6.583, 9.571], [5.222, 3.678, 14.99], [7.217, 3.542, 11.062], [0.666, 5.768, 13.055], [8.614, 3.256, 15.82], [2.86, 5.186, 10.252], [9.9, 3.651, 12.248], [1.712, 0.873, 5.604], [0.625, 4.695, 11.907], [8.134, 2.096, 13.059], [3.93, 3.054, 22.38], [4.881, 5.058, 17.828], [8.748, 2.854, 18.766], [9.13, 8.3, 24.334], [6.826, 8.362, 18.894], [10.427, 3.049, 23.962], [2.516, 8.302, 22.862], [5.179, 3.05, 23.964], [6.651, 10.05, 22.572], [4.158, 1.584, 16.756], [10.188, 1.038, 20.26], [9.18, 6.549, 22.376], [8.33, 0.742, 19.158], [9.13, 1.302, 24.334], [10.427, 6.549, 23.962], [10.428, 10.049, 23.963], [7.764, 1.3, 22.859], [8.944, 6.524, 20.323], [3.971, 0.359, 18.269], [3.298, 3.092, 20.063], [2.298, 1.074, 16.068], [9.179, 10.048, 22.377], [3.881, 8.303, 24.338], [6.651, 3.357, 20.093], [3.89, 2.803, 14.802], [3.881, 4.806, 24.338], [2.515, 4.803, 22.863], [1.491, 6.424, 19.7], [7.844, 4.828, 20.78], [1.072, 4.8, 24.384], [3.881, 1.303, 24.337], [9.131, 4.801, 24.335], [1.402, 6.552, 22.573], [0.632, 6.982, 17.989], [9.181, 3.05, 22.376], [6.324, 8.299, 24.382], [2.609, 7.922, 20.617], [6.652, 3.049, 22.574], [9.213, 9.5, 18.992], [5.178, 10.049, 23.963], [0.401, 9.702, 20.016], [7.702, 8.033, 20.742], [6.323, 1.299, 24.385], [5.092, 8.554, 20.097], [1.402, 3.05, 22.575], [1.402, 10.052, 22.574], [7.765, 4.8, 22.859], [7.691, 1.708, 20.792], [2.514, 1.301, 22.863], [4.375, 6.697, 20.315], [9.916, 8.728, 13.817], [7.764, 8.3, 22.859], [4.553, 0.069, 20.112], [2.597, 4.967, 20.79], [6.56, 10.35, 19.33], [3.93, 10.051, 22.379], [5.178, 6.549, 23.962], [6.651, 6.549, 22.572], [3.931, 6.553, 22.378], [7.799, 1.103, 17.198], [6.454, 8.736, 16.962], [1.073, 8.3, 24.386], [10.264, 0.182, 15.774], [2.803, 1.158, 20.749], [10.177, 3.097, 20.237], [5.845, 6.572, 18.786], [10.559, 7.782, 20.487], [1.073, 1.299, 24.386], [3.868, 3.262, 18.015], [6.323, 4.799, 24.384], [9.666, 5.684, 16.229], [1.293, 9.947, 18.236], [8.492, 6.904, 18.371], [5.636, 7.169, 13.552], [7.66, 2.785, 17.017], [5.149, 1.998, 20.136], [8.96, 5.099, 14.216], [10.441, 5.139, 20.14], [9.36, 8.261, 16.402], [9.219, 9.382, 15.166], [4.994, 4.59, 20.115], [5.754, 1.636, 12.146], [2.127, 7.601, 13.642], [1.389, 3.018, 19.416], [2.27, 1.39, 13.523], [4.269, 6.294, 13.266], [2.634, 9.703, 12.317], [6.024, 2.7, 16.075], [7.54, 9.739, 14.792], [1.879, 8.939, 15.716], [6.624, 3.921, 18.134], [9.112, 9.464, 11.613], [1.325, 10.226, 16.547], [3.302, 6.158, 18.631]]}, "run_times": ["melt and quench of 2 cells with the learned potential PET-MAD, 64 runs (166 atoms): 2,007 to 5,670 s each on 4 vCPUs (AMD EPYC, Intel Xeon).", "r²SCAN relaxation, 128 runs (166 atoms): 115 to 1,144 s each on 16 vCPUs (AMD EPYC, Intel Xeon).", "HSE06 single point, 4 runs (166 atoms): 723 to 1,045 s each on 16 vCPUs (AMD EPYC, Intel Xeon)."]}